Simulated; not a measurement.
{"material": "amorphous Zr₀.₈Ti₀.₂O₁.₂₂N₀.₅₂ on GaN", "family": "amorphous insulators on GaN and silicon carbide", "design": {"channel": "GaN", "host": "Zr", "guest": "Ti", "share": 0.2, "nitrogen": 0.3}, "what": "one cell of amorphous Zr₀.₈Ti₀.₂O₁.₂₂N₀.₅₂", "formula": "Ti8Zr30N20O46", "method": "Quenched from the melt with the learned potential PET-MAD, which also gave the vibrations, and relaxed with its cell in r²SCAN (our DFT code). The gap with vibrations is from one snapshot, so its difference from the gap at rest is noisy. A gap is at Γ. It passes over one filled level for every 20 anions, and up to as many empty ones that are spread over fewer than ten atoms. The optical permittivity is from r²SCAN in VASP.", "check_against_measurements": {"summary": "Barriers for holes were compared with 18 photoemission values from three groups, mostly of simple oxides on GaN. A change of insulator within one group's values was 0.63 eV off, against 1.03 eV for predicting no change, but among the metal oxides alone it was hardly better than predicting no change. Barriers for electrons failed the same check (1.6 eV off, no better than no change), and oxynitrides, the interface's own dipole and the other properties are unchecked.", "properties": {"barrier for holes": {"bar": "missed, with an error in a change of 0.63 eV, where 0.5 was allowed and predicting no change gives 1.03", "least_change_taken_as_resolved": "0.65 eV"}}, "failed": {"barrier for electrons": "an error in a change of 1.63 eV, against a bar of 0.50 and 1.60 for predicting no change"}}, "known_limit": "Against 12 measured cases on GaN and SiC, ten of this method's conduction edges were within about 0.8 eV, as often high as low. MgO's was about 3 eV too low, and that of an oxide of Al and Ti 1.5 eV too high. So a change in the barrier for electrons between insulators was no better than predicting none.", "caveats": ["By our own rule, a cell is partly crystallised if its cations' strongest Bragg peak is over half a perfect crystal's. Glassy ones have 0.15 to 0.4 of it, and some lie between.", "The hybrid's gaps of these glasses can miss those of real films by about 2 eV either way. Silica's is 9.9 eV against a measured 8.9 (Afanas'ev and Stesmans, 2000), and MgO's barriers on GaN are 2.3 eV for holes and 0.1 for electrons, against a measured 1.2 and 2.8 (Supardan and colleagues, 2019)."], "quench_ps": 13.8, "partly_crystallised": true, "density_g_cm3": 4.98, "optical_permittivity_zz": 5.66, "gap_ev": {"r2scan": 2.947, "hse06": 3.439, "dielectric_dependent_pbe0": 3.609, "dielectric_dependent_pbe0_with_vibrations": 3.671}, "cations": {"Ti": {"anions_around": 5.375, "median_bond_angstrom": 1.996}, "Zr": {"anions_around": 6.2, "median_bond_angstrom": 2.146}}, "largest_force_left_ev_angstrom": 0.04, "structure_from_learned_potential": {"lattice_angstrom": [[11.119, 0.0, 0.0], [0.0, 11.119, 0.0], [0.0, 0.0, 11.119]], "sites_fractional": [["O", 0.8877, 0.7542, 0.9269], ["O", 0.2318, 0.6602, 0.2728], ["O", 0.2117, 0.3727, 0.9315], ["O", 0.7482, 0.3866, 0.6379], ["N", 0.5303, 0.2168, 0.3868], ["O", 0.8181, 0.8841, 0.1977], ["Zr", 0.1882, 0.2828, 0.1109], ["Zr", 0.1477, 0.2166, 0.6562], ["Zr", 0.7659, 0.8205, 0.3838], ["O", 0.2598, 0.003, 0.9537], ["Zr", 0.601, 0.4567, 0.019], ["O", 0.1668, 0.8773, 0.3555], ["N", 0.2108, 0.4413, 0.207], ["Zr", 0.9531, 0.1168, 0.937], ["Zr", 0.2788, 0.866, 0.5496], ["O", 0.6344, 0.8719, 0.04], ["Zr", 0.3882, 0.5179, 0.23], ["O", 0.6345, 0.9311, 0.3237], ["N", 0.347, 0.2191, 0.062], ["O", 0.8525, 0.893, 0.5359], ["Ti", 0.852, 0.5771, 0.9267], ["Zr", 0.0095, 0.9013, 0.6523], ["Zr", 0.6357, 0.2639, 0.2446], ["O", 0.9483, 0.8068, 0.3529], ["N", 0.9474, 0.5554, 0.7811], ["N", 0.143, 0.0057, 0.5974], ["Zr", 0.851, 0.5144, 0.3631], ["O", 0.0449, 0.3564, 0.7311], ["O", 0.5633, 0.0505, 0.5509], ["N", 0.5406, 0.3556, 0.8724], ["Ti", 0.7124, 0.0154, 0.1593], ["O", 0.1704, 0.6298, 0.9503], ["O", 0.6831, 0.6217, 0.0189], ["N", 0.5047, 0.1109, 0.9069], ["Zr", 0.7552, 0.8969, 0.9057], ["N", 0.1074, 0.8577, 0.8099], ["Ti", 0.6034, 0.4544, 0.7366], ["N", 0.4374, 0.7289, 0.8733], ["O", 0.2071, 0.5498, 0.7381], ["Ti", 0.3436, 0.5954, 0.884], ["N", 0.7697, 0.0612, 0.9897], ["N", 0.0708, 0.21, 0.4853], ["O", 0.3972, 0.6992, 0.5841], ["Zr", 0.4124, 0.0479, 0.0591], ["Zr", 0.5255, 0.7588, 0.7118], ["Zr", 0.0653, 0.5902, 0.6365], ["Ti", 0.0527, 0.8007, 0.9499], ["N", 0.9818, 0.499, 0.0059], ["O", 0.795, 0.1425, 0.5218], ["O", 0.6304, 0.615, 0.7142], ["Zr", 0.7263, 0.9869, 0.6255], ["O", 0.5464, 0.4257, 0.1991], ["Zr", 0.5208, 0.7287, 0.0417], ["Zr", 0.1741, 0.0741, 0.3963], ["N", 0.7489, 0.45, 0.8654], ["N", 0.3155, 0.16, 0.7453], ["O", 0.9331, 0.586, 0.4995], ["O", 0.5192, 0.3823, 0.6024], ["O", 0.6438, 0.1672, 0.714], ["O", 0.4694, 0.6935, 0.2307], ["O", 0.2103, 0.2221, 0.2924], ["O", 0.3916, 0.8572, 0.0818], ["Zr", 0.0844, 0.6919, 0.3884], ["Ti", 0.2183, 0.0001, 0.8034], ["O", 0.257, 0.34, 0.5573], ["N", 0.9765, 0.5934, 0.259], ["O", 0.9916, 0.9476, 0.0174], ["Zr", 0.636, 0.252, 0.5341], ["O", 0.4231, 0.5083, 0.758], ["Ti", 0.8625, 0.3871, 0.7561], ["Zr", 0.1055, 0.5813, 0.1336], ["O", 0.0831, 0.1105, 0.8057], ["Zr", 0.3559, 0.4931, 0.5827], ["O", 0.363, 0.9135, 0.7078], ["O", 0.707, 0.6479, 0.3597], ["O", 0.1649, 0.5339, 0.4826], ["O", 0.6274, 0.8026, 0.5319], ["Zr", 0.1489, 0.362, 0.3965], ["O", 0.7434, 0.3443, 0.3818], ["N", 0.6254, 0.909, 0.7673], ["Zr", 0.9942, 0.9092, 0.2066], ["N", 0.783, 0.1382, 0.2428], ["Zr", 0.5163, 0.6904, 0.4197], ["O", 0.8546, 0.2354, 0.8347], ["O", 0.1138, 0.7869, 0.122], ["O", 0.0107, 0.0607, 0.3008], ["O", 0.3346, 0.0373, 0.4811], ["O", 0.8631, 0.9739, 0.761], ["Zr", 0.6727, 0.2088, 0.9001], ["Zr", 0.486, 0.0412, 0.3697], ["Zr", 0.479, 0.0624, 0.73], ["Zr", 0.8957, 0.1982, 0.38], ["O", 0.0319, 0.2069, 0.0622], ["Ti", 0.0914, 0.4829, 0.8749], ["O", 0.6867, 0.2989, 0.0632], ["O", 0.4011, 0.8361, 0.3993], ["N", 0.4239, 0.5495, 0.0298], ["O", 0.9703, 0.366, 0.3443], ["O", 0.3341, 0.0134, 0.2455], ["Zr", 0.3108, 0.825, 0.2369], ["O", 0.5562, 0.0931, 0.1757], ["Zr", 0.3743, 0.2738, 0.8888], ["N", 0.4285, 0.5296, 0.4131], ["N", 0.1097, 0.7578, 0.5722]]}, "structure_after_r2scan": {"lattice_angstrom": [[10.841, -0.077, -0.059], [-0.077, 11.262, 0.037], [-0.059, 0.037, 11.295]], "sites_fractional": [["O", 0.883, 0.7475, 0.9078], ["O", 0.2261, 0.6609, 0.2764], ["O", 0.2016, 0.3692, 0.9277], ["O", 0.7511, 0.3931, 0.6376], ["N", 0.5241, 0.21, 0.3898], ["O", 0.8035, 0.9057, 0.2236], ["Zr", 0.1897, 0.2868, 0.1059], ["Zr", 0.1532, 0.2086, 0.6384], ["Zr", 0.7605, 0.8172, 0.4003], ["O", 0.2581, 0.0207, 0.9504], ["Zr", 0.5913, 0.4555, 0.0207], ["O", 0.1503, 0.8776, 0.3407], ["N", 0.2094, 0.4441, 0.2049], ["Zr", 0.964, 0.1055, 0.93], ["Zr", 0.2784, 0.8639, 0.5583], ["O", 0.6473, 0.8702, 0.0405], ["Zr", 0.3879, 0.5246, 0.229], ["O", 0.6036, 0.8957, 0.3518], ["N", 0.3541, 0.2253, 0.0635], ["O", 0.8449, 0.9024, 0.5462], ["Ti", 0.8381, 0.5689, 0.9149], ["Zr", 0.0085, 0.8804, 0.6564], ["Zr", 0.6241, 0.2646, 0.2469], ["O", 0.9394, 0.7979, 0.3576], ["N", 0.9547, 0.5353, 0.7831], ["N", 0.135, 0.9958, 0.6119], ["Zr", 0.8402, 0.5148, 0.3719], ["O", 0.0307, 0.3538, 0.6665], ["O", 0.5682, 0.0463, 0.5561], ["N", 0.5231, 0.3683, 0.8644], ["Ti", 0.7199, 0.0319, 0.1464], ["O", 0.1775, 0.6353, 0.9503], ["O", 0.6842, 0.6132, 0.0181], ["N", 0.506, 0.1153, 0.9061], ["Zr", 0.7593, 0.897, 0.9037], ["N", 0.1051, 0.8663, 0.8221], ["Ti", 0.614, 0.4617, 0.7416], ["N", 0.4434, 0.7369, 0.8766], ["O", 0.2161, 0.5402, 0.7433], ["Ti", 0.3549, 0.6023, 0.8779], ["N", 0.7709, 0.0706, 0.9838], ["N", 0.0829, 0.1971, 0.468], ["O", 0.3983, 0.707, 0.5824], ["Zr", 0.4128, 0.0525, 0.0579], ["Zr", 0.5468, 0.7375, 0.7106], ["Zr", 0.0691, 0.5619, 0.635], ["Ti", 0.0457, 0.7985, 0.9524], ["N", 0.9743, 0.517, 0.0089], ["O", 0.7987, 0.1555, 0.524], ["O", 0.6767, 0.6197, 0.7567], ["Zr", 0.7439, 0.0149, 0.6411], ["O", 0.5461, 0.4311, 0.2012], ["Zr", 0.5225, 0.7342, 0.0459], ["Zr", 0.1787, 0.0705, 0.371], ["N", 0.7475, 0.4253, 0.8702], ["N", 0.324, 0.158, 0.7324], ["O", 0.9292, 0.5875, 0.5047], ["O", 0.5209, 0.3879, 0.6051], ["O", 0.6469, 0.174, 0.7152], ["O", 0.4612, 0.7004, 0.2271], ["O", 0.2124, 0.2233, 0.2791], ["O", 0.392, 0.8642, 0.0808], ["Zr", 0.0818, 0.6874, 0.3968], ["Ti", 0.2164, 0.0056, 0.7991], ["O", 0.2648, 0.3386, 0.5492], ["N", 0.9742, 0.5887, 0.2689], ["O", 0.9694, 0.9346, 0.0225], ["Zr", 0.6305, 0.2579, 0.5332], ["O", 0.4552, 0.5536, 0.7366], ["Ti", 0.8749, 0.3755, 0.7458], ["Zr", 0.0986, 0.5852, 0.1434], ["O", 0.0936, 0.1306, 0.8011], ["Zr", 0.3651, 0.4955, 0.5753], ["O", 0.3568, 0.9152, 0.7138], ["O", 0.7068, 0.6482, 0.3575], ["O", 0.1671, 0.5278, 0.48], ["O", 0.6325, 0.7597, 0.5442], ["Zr", 0.1554, 0.3576, 0.3916], ["O", 0.7326, 0.3468, 0.3847], ["N", 0.6344, 0.907, 0.7621], ["Zr", 0.9873, 0.9022, 0.2154], ["N", 0.7814, 0.1541, 0.239], ["Zr", 0.5079, 0.7038, 0.4179], ["O", 0.8688, 0.2322, 0.8315], ["O", 0.1126, 0.7862, 0.1204], ["O", 0.0041, 0.0594, 0.2908], ["O", 0.3253, 0.0343, 0.4813], ["O", 0.8764, 0.9834, 0.7714], ["Zr", 0.6805, 0.2222, 0.8986], ["Zr", 0.4834, 0.0325, 0.3781], ["Zr", 0.4842, 0.055, 0.7321], ["Zr", 0.8978, 0.2002, 0.3786], ["O", 0.0386, 0.1938, 0.0583], ["Ti", 0.0977, 0.499, 0.8905], ["O", 0.6621, 0.2916, 0.0635], ["O", 0.3779, 0.8346, 0.399], ["N", 0.4235, 0.5575, 0.0293], ["O", 0.9694, 0.367, 0.3556], ["O", 0.328, 0.014, 0.2456], ["Zr", 0.2999, 0.8263, 0.2292], ["O", 0.5579, 0.0815, 0.185], ["Zr", 0.3703, 0.2622, 0.884], ["N", 0.4288, 0.5356, 0.4106], ["N", 0.1139, 0.7453, 0.5793]]}, "run_times": ["r²SCAN and HSE06 on the channel's crystal in our DFT code (4 atoms): 11 s on 16 vCPUs (Intel Xeon).", "melt, quench and vibrations of the glass with PET-MAD, 6 runs (104 atoms): 1,680 to 4,623 s each on 4 vCPUs (AMD EPYC).", "r²SCAN relaxation of the glass in our DFT code, 6 runs (104 atoms): 252 to 1,016 s each on 16 vCPUs (Intel Xeon).", "levels of the glass in our DFT code, once with HSE06 and twice with dielectric-dependent PBE0, 6 runs (104 atoms): 358 to 567 s each on 16 vCPUs (Intel Xeon).", "melt and quench of the insulator on the channel with PET-MAD, 10 runs (285 atoms): 1,431 to 3,702 s each on 16 vCPUs (AMD EPYC).", "r²SCAN relaxation of the stack in our DFT code, 10 runs (375 atoms): 422 to 1,217 s each on 16 vCPUs (Intel Xeon)."]}